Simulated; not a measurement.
{"formula": "K2AgSb3O9", "space_group": "Pn-3", "property": "point defect", "of": {"defect": "N on O's site", "site": ["O", "24h", 0.0393, 0.0897, 0.7506]}, "method": {"name": "r²SCAN supercell at one k-point, searched from several starting structures in PBEsol, corrected for its size, and set against HSE06's band edges", "program": "VASP 6.6.1, with our DFT code for the band edges and the permittivity, our DFT code for the search for higher spins, and pydefect 0.10.1 for the correction", "known_error": "Twenty-four acceptors' levels were 0.26 eV from measured ones on average, and mostly too deep; formation energies were 0.5 eV off for Schottky and Frenkel pairs, nearly all in halides, and a like calculation of neutral oxygen vacancies was 0.8 eV off."}, "notes": ["N₂ and O₂ are taken as no richer than at 1000 K and 1 bar, and all else is at 0 K.", "The remaining notes are on the crystal's structure and ground state.", "r²SCAN puts Cu's and Ag's filled d levels too high, so such a compound's gap is typically 0.8 to 1.5 eV too narrow, and can close.", "With spin–orbit coupling a gap in r²SCAN is usually too narrow, so it needn't be nearer the real one than the gap without."], "caution": "Some of these results are doubtful; see the notes after them.", "structure": {"origin_choice": 2, "cell": {"a": 9.528}, "sites": [["K", "8e", 0.3976, 0.3976, 0.3976], ["Ag", "4b", 0, 0, 0], ["Sb", "12g", 0.0912, 0.75, 0.25], ["O", "12f", 0.612, 0.25, 0.25], ["O", "24h", 0.0393, 0.0897, 0.7506]], "relaxed_in": "r²SCAN", "starting_structure": "a guess, made by putting other elements into another crystal's structure, and relaxing or resizing it with learned potentials"}, "values": {"host_band_gap_eV": 2.92, "stable_charges": null, "transition_levels": [{"charges": "+1/0", "above_valence_band_eV": null, "below_conduction_band_eV": null}, {"charges": "0/-1", "above_valence_band_eV": 1.95, "below_conduction_band_eV": 0.97}], "formation_energy_with_fermi_level_at_valence_band_top_eV": {"+1": null, "0": 4.18, "-1": 6.13}, "formation_energy_with_fermi_level_in_mid_gap_eV": 4.18, "growth_for_these_energies": {"favours_the_defect": "most", "chemical_potentials_from_elements_at_0_K_eV": {"N": -1.03, "O": -1.15}, "in_equilibrium_with": ["elemental Ag", "N₂ gas at 1000 K and 1 bar", "solid KSbO₃ from the Materials Project", "solid KSb₅O₁₃ from the Materials Project"]}, "unpaired_electrons": {"+1": null, "0": 1, "-1": 0}, "capture_of_a_carrier": {"charge_before": -1, "captures": "hole", "zero_phonon_line_eV": 1.95, "relaxation_energy_eV": null, "mean_phonon_energy_meV": null, "huang_rhys_factor": null, "classical_barrier_to_nonradiative_capture_eV": null, "emission_peak_if_radiative_eV": null, "emission_width_at_300_K_eV": null}}, "ground_state": {"method": "r²SCAN", "program": "our DFT code", "energy_above_hull_meV_per_atom": 0, "magnetic_order": "none"}, "notes_on_the_results": {"notes": ["Charges from +1 to −1 were calculated, in a supercell of 60 atoms whose images lie 9.5 Å apart. There, at one mean-value k-point, away from Γ, VASP relaxed ten defect structures with PBEsol, and then, with r²SCAN, the best at each charge that the defect held. A relaxation stops, often at its first step in the second functional, once it is predicted to gain under 4 meV more in the first or 8 meV in the second, and that gain is counted. One that runs out of steps may have up to 50 meV left. The size correction (after Kumagai and Oba) uses a static permittivity of 9.4. Of two sites it is on the one that is lowest at a charge of −1, by 0.60 eV in PBEsol. Its other charges were started only there, and on another site its levels may differ.", "Aligned by the mean electrostatic potential, HSE06's valence-band top lies 0.93 eV below r²SCAN's, and its conduction-band bottom 0.31 eV above r²SCAN's, whose gap is 1.67 eV with the supercell's settings. These values leave out spin–orbit coupling, which narrows the ground state's gap by 0.10 eV. Unless it is said below, a deep level stays put while those edges move, so its depth changes by that edge's shift.", "At a charge of −1, it has 2 Sb at 2.00 Å, 1 Ag at 2.23 Å and 1 K at 2.69 Å, where O had 2 Sb at 1.97 to 2.01 Å, 1 Ag at 2.55 Å and 1 K at 2.68 Å. At a charge of 0, with one unpaired electron and 73% of the atoms' spin on one N and one Ag, it has 2 Sb at 2.06 Å, 1 Ag at 2.20 Å and 1 K at 2.75 Å, where O had 2 Sb at 1.97 to 2.01 Å, 1 Ag at 2.55 Å and 1 K at 2.68 Å, and lies 0.3 Å off the site. At a charge of +1, with two unpaired electrons and 64% of the atoms' spin on one N and one Ag, it has 2 Sb at 2.10 Å, 1 Ag at 2.16 Å and 1 K at 2.92 Å, where O had 2 Sb at 1.97 to 2.01 Å, 1 Ag at 2.55 Å and 1 K at 2.68 Å, and lies 0.4 Å off the site.", "Where a closed shell's last filled and first empty orbitals lay close in energy and were at least partly localised, our DFT code relaxed it in r²SCAN both without spin and as a triplet. For the charge of +1, where they lay 0.16 eV apart, the triplet was then relaxed in VASP too, and there it lies 0.09 eV lower than the closed shell, and so takes its place. So the spin at +1 is unsure in r²SCAN. No state with opposed spins and no net moment was sought.", "At a charge of −1 the defect can capture a hole from the valence-band top, which frees 1.95 eV. The energy that the atoms then give to phonons is uncertain, since before they move the captured carrier may lie partly in a band, so it isn't given, and nor is what follows from it. Any error in HSE06's gap passes into these energies. The hole is taken from its band's edge, though by this method it first traps itself in this crystal, by 0.88 eV, which would lower the zero-phonon line by as much.", "This method gives each carrier all of its band edge's move from r²SCAN to HSE06, or none of it, though a carrier may really take a part. Carriers that several atoms near the defect share are given none, which may leave the calculated state too low at a charge of +1 and 0. So the energy at a charge of +1 turns on that, and isn't settled. That leaves the list of stable charges and the level (+1/0) unsettled.", "By this method, the last hole at a charge of +1 is bound hardly more deeply, if at all, than one that traps itself in the perfect crystal, which gains 0.88 eV with its self-interaction avoided. So it may belong or pass to the host, and that charge may not be stable. Each charge's spin was chosen at a k-point that splits degenerate levels, and in PBEsol unless another came close there or a triplet was run as above, so a higher one may be the true one. Only the nearest neighbours are listed, so longer bonds may be left out. HSE06 often makes so wide a gap too narrow, by a few tenths of an eV or, in the widest, by over 2 eV, so levels may lie further from one edge or both than is given, and one just inside the true gap may be missed. The edges' error also passes into the formation energies of charged states, and of those with a shallow or localised carrier.", "With two or more holes, this defect may have a lower structure than the search found, since the atoms around it can then bond or move in more ways than were tried. So the values that this is likeliest to change aren't given, and the others are for the structures that were found.", "The remaining notes are on the crystal's structure and ground state.", "The ground state's band edges weren't searched for again with spin–orbit coupling, so its gap with that may be too wide."]}, "run_times": {"this_property": ["Our DFT code, r²SCAN single point (60 atoms, 3×3×3 k-mesh): 11 s on 16 vCPUs (Intel Xeon).", "Our DFT code, HSE06 single point (60 atoms, 2×2×2 k-mesh): 3.0 min on 32 vCPUs (Intel Xeon).", "Our DFT code, r²SCAN single point with band energies (60 atoms, 3×3×3 k-mesh, bands at 4 k-points): 13 s on 16 vCPUs (Intel Xeon).", "Our DFT code, r²SCAN DFPT Γ-point phonons, permittivity and Born charges with their ground state (60 atoms, 3×3×3 k-mesh, further k-points of its own for the field's response): 6.6 min on 16 vCPUs (Intel Xeon).", "pydefect, finite-size charge corrections, 19 runs: 2 to 4 s each on 4 vCPUs, summing to 44 s.", "Our DFT code, r²SCAN relaxation of a supercell's atoms, to compare its spins, 2 runs (60 atoms, 1 k-point): 2.5 min (3 steps) and 12 min (spin-polarised, 8 steps) on 4 vCPUs (Intel Xeon).", "Its runs, timed or not, include those on the perfect crystal, and any on an element, but not those behind its hull of competing phases."]}}